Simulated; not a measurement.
{"formula": "AgPt2F11", "space_group": "I4/mcm", "property": "lattice thermal conductivity", "of": {"temperature_K": 300}, "method": {"name": "the phonons' Boltzmann equation by relaxation times, with three-phonon and isotope scattering but none by electrons or spins, and wave-like tunnelling between branches, on forces from r²SCAN", "program": "The DFT code and phono3py 4.13, with our own scripts for the force constants", "known_error": "In our tests near 300 K, some in PBEsol, crystals that were too anharmonic for this method or had imaginary modes came out at 0.3 to 4 times the measured value."}, "notes": ["The crystal is taken as perfectly ordered, and any mixing of its elements on one kind of site, as in a solid solution, would usually lower the conductivity, and greatly if their masses differ widely.", "An element's sites are numbered in the order in which the structure lists them.", "The supercells' electrons are smeared by 0.2 eV, which weakens any anomaly that comes from the Fermi surface.", "Wavevectors q are in the reciprocal axes of the conventional cell.", "The values leave out spin–orbit coupling.", "The remaining notes are on the crystal's structure and ground state.", "Without a U, r²SCAN can turn an insulating oxide or halide with moments into a metal.", "The magnetic orders were compared without spin–orbit coupling, which is strong on Pt, and can change which is lowest.", "r²SCAN can give a metal moments that are too large, or that the real one lacks, and can choose the wrong order."], "caution": "Some of these results are doubtful; see the notes after them.", "structure": {"cell": {"a": 8.946, "c": 10.196}, "sites": [["Ag", "4a", 0, 0, 0.25], ["Pt", "8h", 0.1603, 0.6603, 0], ["F", "4d", 0, 0.5, 0], ["F", "8h", 0.3069, 0.8069, 0], ["F", "32m", 0.0566, 0.232, 0.3678]], "relaxed_in": "r²SCAN", "starting_structure": "a calculated one from the Alexandria database"}, "values": {"conductivity_W_per_m_K": null}, "ground_state": {"method": "r²SCAN", "program": "dft", "energy_above_hull_meV_per_atom": 59, "magnetic_order": "ferromagnetic"}, "notes_on_the_results": {"notes": ["The conductivity isn't settled, since the fitted force constants give imaginary phonons, among them one of 51i cm⁻¹ at Γ, with 99% of its kinetic energy on F (43% on F1 and 34% on F3). That may be the fit's error or a real instability.", "With the imaginary modes simply left out, phono3py gives 0.55 W/(m K) at 300 K, as a mean over directions, with principal values from 0.54 to 0.55. That is by relaxation times and tunnelling, and without four-phonon scattering. It may be far off, and counts as no value. In our test in DFT, five real crystals with modes of up to 110i cm⁻¹ came out at 0.3 to 1.9 times their measured conductivities.", "The forces are those of the ferromagnetic state that was calculated, at 0 K. Heat that the spins carry is left out, and so is their scattering of phonons. That scattering would lower the lattice's part, above all where the spins are disordered. In r²SCAN the crystal has no gap, or one of under 0.1 eV. Heat that electrons carry, which is most of a good metal's, is left out, and so is their scattering of phonons. In our test, InAs, InSb and black phosphorus, whose calculated gaps are under 0.1 eV, came within 13% of their measured conductivities. Cu, TiC and θ-TaN came within 15% of the lattice's part in published calculations that have that scattering, but W was 4 times as high. Al was about 2 to 3.5 times as high as published even without it. TiN, HfN, TaC and NbC, which were checked for their high values, were 4 to 9 times as high as published lattice parts.", "Its harmonic spectrum, by frozen waves, leaves it unsettled whether any mode is imaginary. The lowest came out at 56i cm⁻¹ at the zone-boundary point q = (0, 0, 1).", "The remaining notes are on the crystal's structure and ground state.", "The crystal's relaxation began in space group Ibam with 28 atoms in the primitive cell, and ended within 0.03 Å of the higher symmetry of space group I4/mcm.", "The ground state's Fermi level lies about 0.2 eV below a gap of about 1.7 eV, with 4 holes between them for every 28 atoms.", "Spin–orbit coupling takes the ground state's largest spin moment from 0.32 to 0.20 μB."]}, "run_times": {"this_property": ["Drawing of randomly displaced supercells: 2 s on 4 vCPUs (Intel Xeon).", "r²SCAN single point, 54 runs (spin-polarised): from 53 s (84 atoms, 12 k-points) to 9.4 min (140 atoms, 36 k-points) on 16 vCPUs, summing to 2.7 h.", "phono3py, harmonic phonons, after a fit of force constants to given forces (28 atoms, 250 q-points): 64 s on 16 vCPUs (Intel Xeon).", "phono3py, phonon Boltzmann transport by relaxation times with three-phonon scattering, after a fit of force constants to given forces (28 atoms, 250 q-points): 2.8 min on 16 vCPUs (Intel Xeon).", "Together these used 44 vCPU-hours."]}}